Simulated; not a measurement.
{"step": "Rh(CH2CHCH2)(CO)2* → Rh(CO)2* + CH2CHCH2*", "covered_by": "H*, 12 in the cell, or 11.2 a nm²", "face": "Rh(211)", "about": "Part of a network of reactions for the thermal atomic layer deposition of Rh on itself. The slab was cut from the crystal at rev-vdW-DF2's lattice (a = 3.811 Å), and is 8.4 Å thick, with its lowest 50% of atoms held. It has (111) terraces three atoms wide, between (100) steps. In rev-vdW-DF2's tests of this slab with Cl, CO and an adatom, a finer k-mesh than the energies' moved an energy of adsorption by up to 0.02 eV (1.3%), a wider cell (where the site was the same) by 0.006 eV (0.4%), and more held layers by 0.03 eV (1.7%), where the percentages are of those energies' mean size. The clean slab has no moment in rev-vdW-DF2, but r²SCAN+rVV10 has a magnetic state that is 2 meV an atom lower, which isn't used.", "method": "Plane-wave PAW DFT in our DFT code. rev-vdW-DF2 made the structures and vibrations, from starts that learned potentials proposed, and r²SCAN+rVV10, optB88-vdW and RPBE are single points on those structures. optB88-vdW is close kin to rev-vdW-DF2, so their agreement shows little. RPBE has no dispersion, so it binds large fragments too weakly, to the slab and to each other. A star marks what is adsorbed. Energies are electronic, with no zero-point energy unless they say so. PET-MAD ran with D3 dispersion. The slab is Rh72, with its lowest 36 atoms held, in a cell of 1.07 nm² by 25 Å, with a dipole correction. Its k-mesh is 2×2 shifted for structures and 3×3 for energies, which are extrapolated from a Gaussian smearing of 0.2 eV. Each energy had a search for lower electronic states. rev-vdW-DF2's also tested for a magnet, and the other methods have spin only where it found one. In a bond or a structure the slab's atoms are marked (s) and the layer's (l), and z is from the slab's highest atom under the layer alone. Atoms count as bonded within 1.22 times the sum of their covalent radii plus 0.1 Å, and hollows of different stacking aren't told apart. Wavenumbers are with the slab held still, so by the reduced mass the stretch of a bond to one of its atoms is too low, by up to about half where that atom is much the lighter. The layer is held still too, so the stretch of a heavy atom's bond to one of its light atoms can be several times too low. The layer's copies are spectators, and whatever the equation names is added to them. Every structure has that same count, which stay whole on the slab but are arranged anew, and its energy is taken against the layer alone, as its own search arranged it, which needn't be the lowest way. What is added can squeeze the spectators into the rest of a small cell, which can cost more than on a wide face at this coverage. Only a metal atom that is added, bare or in a complex, may bond to spectators, and not if one of its ligands is their like. Any other bond to one counts as another species, and so as another step. Whether such a layer would form, or last at a process's temperature, isn't tested here. Each reactant and product is at its lowest found, in a cell of its own with the whole layer. But Rh(CH2CHCH2)(CO)2* was sought by landing the free molecule, so a lower form may lie behind a barrier. A path may pass through such a form, and the values still count from the given one.", "the_layer_alone_in_rev-vdW-DF2": {"copies_by_their_bonds": {"H to 2 Rh": 7, "H to 3 Rh": 5}}, "search": "The learned potential PET-MAD began 32 scans, tried tops in 80 further arrangements of the spectators, and refined the lowest. A further search put DFT's top on the clean face among the spectators. DFT tried only the lowest few paths, and a lower one may exist. Moves between sites, of the spectators too, are taken to be faster than the step.", "known_errors": ["Against 15 barriers of small molecules on Ru, Rh, Ir and NiAl, derived from measurements (three are those of functionals that match molecular beams, one of them RPBE), the mean absolute error was 0.41 eV (46% of the mean size) in rev-vdW-DF2, 0.50 (55%) in r²SCAN+rVV10, 0.35 (39%) in optB88-vdW and 0.16 (18%) in RPBE. On average rev-vdW-DF2 put the 7 from the gas 0.56 eV (77%) too low, the 5 splittings on the surface 0.29 eV (31%) too low and the 3 recombinations 0.28 eV (22%) too high. In rev-vdW-DF2, 29 differences between them of over 0.2 eV (0.87 on average) were 58% off, and 86% had the right sign. So rev-vdW-DF2 missed our pass mark (0.2 eV and 25%, with differences under 50% off and 85% right in sign). RPBE met it. Trends between faces are barely tested. No measured case had a halogen, a precursor or a large ligand, or was on Mo or a silicide.", "In all 26 whole reactions that were checked against tabulated enthalpies (of metal halides, carbonyls and RuO₄), all four methods put the way from the gaseous precursor to the film too far uphill, by a mean 1.6 to 1.9 eV a molecule (47% to 57% of the mean size). Their spread doesn't show this error, and how it's shared among the steps is unknown.", "That check is of clean faces. Among spectators only two values were checked, water's binding among O on Ru and CO's barrier to burning among O on Rh (with 0.44 of a layer, against the measured 0.5), and the mean absolute error was 0.18 eV (20% of the mean size) in rev-vdW-DF2, 0.33 (37%) in r²SCAN+rVV10, 0.18 (21%) in optB88-vdW and 0.27 (30%) in RPBE. These are too few for a pass.", "A lower arrangement may exist. A fragment that is no step's reactant has seldom had such a start.", "Of 161 random states and tops on covered faces, a search twice as long from another seed found one lower by over 0.1 eV for 29 (18%), by 1.12 eV at most, and only a higher one for 25. It found one for 1 of the 2 that had none.", "In 14 random cases with no spin in the narrower cells, VASP's r²SCAN+rVV10 gave the saddles' heights over their two ends within 0.008 eV of this program's on average (1.0% of their mean size), and 0.04 eV at worst."], "outcome": "The top is a saddle that was converged on DFT's forces, with a negative curvature along its mode. DFT relaxations from its two sides gave the structures before and after it. Those could stop at 0.05 eV/Å, so either may be a shelf and no true minimum.", "top_above_the_reactants_eV": {"covered": {"rev-vdW-DF2": 0.43, "r²SCAN+rVV10": 0.54, "optB88-vdW": 0.35, "RPBE": 0.24, "range": "0.30 eV, 77% of their mean size (0.19 eV without RPBE)"}, "clean": {"rev-vdW-DF2": 0.04, "r²SCAN+rVV10": 0.09, "optB88-vdW": -0.03, "RPBE": -0.15}}, "top_above_the_free_molecule_eV": {"covered": {"rev-vdW-DF2": -2.91, "r²SCAN+rVV10": -3.41, "optB88-vdW": -2.77, "RPBE": -0.89, "range": "2.52 eV, 101% of their mean size (0.64 eV without RPBE)", "signs": "agree"}, "clean": {"rev-vdW-DF2": -4.26, "r²SCAN+rVV10": -4.81, "optB88-vdW": -4.2, "RPBE": -2.45}}, "rise_of_the_top_from_the_clean_face_eV": {"rev-vdW-DF2": 1.35, "r²SCAN+rVV10": 1.4, "optB88-vdW": 1.43, "RPBE": 1.57, "range": "0.22 eV, 15% of their mean size (0.08 eV without RPBE)", "signs": "agree"}, "entrance": "PET-MAD pressed the molecule through the layer onto the slab and lifted it off in several ways, and DFT relaxed only the highest point of the lowest one or two, with the height of its centre held and springs that keep its bonds from stretching far, which can raise it. A point whose layer then moved by over 0.8 Å is passed over, so the easiest way in may be lower. It lay 3.5 Å from the slab, and at -0.54 eV against the free molecule in rev-vdW-DF2. So no clear barrier over the gas was seen, but the potential may hide one further in.", "rates": {"about": "By transition-state theory, at kT/h over the highest in free energy of the top and the two sides, with no tunnelling, diffusion or count of equivalent paths. Where two fragments meet, a constant is per site, and is to be multiplied by both coverages. The adsorbate's atoms vibrate harmonically on a rigid slab, with imaginary modes and those under 50 cm⁻¹ raised to that, which understates the entropy of what is loosely bound. They leave out the layer's own vibrations and the entropy of its arrangements. The products apart have no energy here, so no rise to them is counted.", "°C": [200, 300, 400], "forward": {"rev-vdW-DF2_zero_point_change_to_the_top_eV": 0.0, "rev-vdW-DF2_prefactor_over_the_top_at_300_°C_per_s": "2.6e+13", "log10_rate_constant_per_s": {"rev-vdW-DF2": [8.8, 9.6, 10.2], "r²SCAN+rVV10": [7.7, 8.7, 9.4], "optB88-vdW": [9.7, 10.4, 10.9], "RPBE": [10.9, 11.4, 11.7], "range": [3.2, 2.7, 2.3], "range_without_RPBE": [2.0, 1.7, 1.5]}}, "from_the_gas": {"about": "Of an ideal gas that is trapped at every collision, and then either leaves or takes this step, on 15 sites a nm². It assumes a free way to where the path begins, which may be a ready hole in the layer, so the real chance may be orders of magnitude lower.", "collisions_per_site_and_s_at_10_Pa": [5700.0, 5200.0, 4800.0], "log10_chance_per_collision_if_the_way_in_is_free": {"rev-vdW-DF2": [0.0, 0.0, 0.0], "r²SCAN+rVV10": [0.0, 0.0, 0.0], "optB88-vdW": [0.0, 0.0, 0.0], "RPBE": [0.0, 0.0, -0.1], "range": [0.0, 0.0, 0.1], "range_without_RPBE": [0.0, 0.0, 0.0]}}}, "in_rev-vdW-DF2": {"apart": {"Rh(CH2CHCH2)(CO)2*": "Rh to 5 Rh; C to 2 Rh; H to 1 Rh; C to 1 Rh (×2)"}, "along_the_path": {"before": {"eV_against_the_top_on_the_structures_mesh": -0.14, "parting_Rh1–C7_Å": 2.13, "bonded": "Rh to 5 Rh; C to 1 Rh (×3)"}, "top": {"eV_against_the_top_on_the_structures_mesh": 0.0, "parting_Rh1–C7_Å": 2.33, "bonded": "Rh to 5 Rh; C to 1 Rh (×4)"}, "after": {"eV_against_the_top_on_the_structures_mesh": -0.47, "parting_Rh1–C7_Å": 3.53, "bonded": "Rh to 5 Rh; C to 1 Rh (×4)"}}, "at_the_top": {"bonds_to_the_slab_Å": {"Rh1–Rh(s)": [2.7, 2.71, 2.73, 2.78, 2.78], "C2–Rh(s)": [2.1], "C5–Rh(s)": [2.23], "C7–Rh(s)": [2.52], "C12–Rh(s)": [1.97]}, "own_bonds_Å": {"C2–C5": 1.45, "Rh1–C7": 2.33, "C5–C7": 1.45, "Rh1–C10": 1.86, "C10–O11": 1.16, "Rh1–C12": 2.01, "C12–O13": 1.18}, "bader_charge_e": -0.13, "bader_charges_e": {"Rh1": 0.32, "C2": -0.09, "C5": -0.09, "C7": -0.13, "C10": 0.96, "O11": -1.1, "C12": 0.84, "O13": -1.09}, "work_function_eV": {"the_layer_alone": 5.63, "with_it": 5.19}, "wavenumbers_cm-1": "111i 40 56 77 83 88 112 120 123 218 262 343 364 373 389 396 423 465 482 514 695 715 868 873 946 983 1008 1152 1196 1336 1408 1427 1790 1971 2986 2990 2996 3065 3087", "to_the_nearest_spectators_Å": ["C2–H(l) 2.55", "C2–H(l) 2.64", "C12–H(l) 2.87"], "structure_Å": "Rh1 0.00 0.00 0.94; C2 1.62 -3.99 2.11; H3 2.51 -3.45 2.45; H4 1.54 -5.00 2.52; C5 0.39 -3.21 2.08; H6 -0.54 -3.76 2.29; C7 0.41 -1.79 2.37; H8 1.41 -1.42 2.61; H9 -0.37 -1.47 3.06; C10 0.67 1.20 2.21; O11 1.02 1.87 3.08; C12 -1.88 0.14 1.64; O13 -2.38 0.58 2.61; Rh(s) -1.02 0.86 -1.50; Rh(s) 1.05 -0.84 -1.49; Rh(s) 1.37 1.68 -0.69; Rh(s) -0.28 -2.54 0.07; Rh(s) -2.42 -0.82 0.01; Rh(s) 1.75 -4.31 0.03; H(l) 3.08 -3.23 0.17; H(l) 0.57 -5.71 0.41; H(l) -3.29 2.15 0.17"}}, "notes": ["Rh(CH2CHCH2)(CO)2* is bound differently on the clean face (Rh to 5 Rh; C to 2 Rh; H to 1 Rh; C to 1 Rh (×3)), so the two faces' values are of unlike states.", "On the clean face, the Rh–C distance is already 2.75 Å in the minimum before the saddle, which is past what counts as a bond. ", "Where a top lies below the reactants or the products, the barrier is only the rise to the higher of those."], "run_times": ["a search for a fragment's layers with the learned potential PET-MAD (97 atoms): 1,829 s on 16 vCPUs (AMD EPYC).", "anneals by molecular dynamics, and relaxations with a learned potential, and not DFT (84 atoms): 124 s on one shared H100.", "relaxations with a learned potential, and not DFT (84 atoms): 1 s on one shared H100.", "rev-vdW-DF2 relaxation of a slab in our DFT code, 4 runs (84 atoms): 59 to 122 s each on 16 vCPUs (AMD EPYC, Intel Xeon).", "rev-vdW-DF2 single point on a slab in our DFT code, with a search for lower electronic states, 4 runs (84 to 97 atoms): 47 to 952 s each on 16 vCPUs (AMD EPYC, Intel Xeon).", "a search for a fragment's poses with the learned potential PET-MAD (85 atoms): 1,250 s on 16 vCPUs (AMD EPYC).", "a search for a step's saddles with the learned potential PET-MAD, 3 runs (85 to 97 atoms): 1,110 to 3,216 s each on 16 vCPUs (AMD EPYC, Intel Xeon).", "a search for a fragment's poses among spectators with the learned potential PET-MAD (97 atoms): 1,970 s on 16 vCPUs (Intel Xeon).", "rev-vdW-DF2 search for a saddle and its ends in our DFT code, with the learned potential PET-MAD choosing the steps, 3 runs (97 atoms): 611 to 4,029 s each on 16 vCPUs (AMD EPYC, Intel Xeon).", "r²SCAN+rVV10 single point on a slab in our DFT code, with a search for lower electronic states, 2 runs (84 to 97 atoms): 159 to 590 s each on 16 vCPUs (AMD EPYC, Intel Xeon).", "optB88-vdW single point on a slab in our DFT code, with a search for lower electronic states, 2 runs (84 to 97 atoms): 56 to 199 s each on 16 vCPUs (AMD EPYC, Intel Xeon).", "RPBE single point on a slab in our DFT code, with a search for lower electronic states, 2 runs (84 to 97 atoms): 79 to 97 s each on 16 vCPUs (Intel Xeon).", "rev-vdW-DF2 force constants of an adsorbate by finite differences in our DFT code, 3 runs (97 atoms): 509 to 1,385 s each on 16 vCPUs (AMD EPYC, Intel Xeon)."]}